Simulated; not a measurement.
{"reaction": "[Pd(NH₃)₃(H₂O)]²⁺ + NH₃ ⇌ [Pd(NH₃)₄]²⁺ + H₂O", "what": "Binding of NH₃, to give Pd(II) with 4 × ammonia, at a net charge of +2", "ligand": {"name": "ammonia", "as_a_neutral_molecule": "NH₃", "SMILES_without_its_movable_protons,_and_with_its_donors_numbered": "[NH3:1]"}, "about": "An equilibrium in water at 25 °C and infinite dilution, of the sort that decides what wet etches, cleans and polishes dissolve and keep in solution. A complex here has one central atom, and is given in its lowest form found, with whatever number of bound waters that has. Ions and ligands are crossed to fill series, so many of these species would really precipitate, polymerise or react further, or form too slowly to be seen, and none of that is considered.", "series": ["Binding of NH₃, to give M(II) with 4 × ammonia, at a net charge of +2", "Binding of L, with a charge of 0, to give Pd(II) with 4 × L, at a net charge of +2", "Binding of NH₃, to give Pd(II) with n × ammonia, at a net charge of +2"], "method": {"solvent": "There are two models of the water, both inside a continuum. The fuller one gives each solute 12 explicit outer waters, beyond any that are bound to its centre. The other has no outer waters. The continuum has no hydrogen bonds, and hydrates small or highly charged ions too weakly, so without outer waters a reaction that neutralises charge is often too favourable by many powers of ten.", "structures": "The learned potential OrbMol-v2, with a cheap continuum and corrections from DFT, searched the number of bound waters, the donors, the protons' places, the shape and the conformation. The lowest forms were then relaxed in B3LYP-D4 by PySCF, in C-PCM water with SMD's radii, with def2-SVP on H to F, def2-TZVP on heavier atoms (less the main groups' f functions), and diffuse functions on N, chalcogens and halogens. They were ranked by their free energy in ωB97M-V, the main method, less 8 kJ/mol for each bound water, which is our estimate of its gain from outer waters. The lowest was given outer waters, as were any close second and any likely form with one or two more bound waters, which may last only among outer ones. The lowest of those was then taken, by that method and the potential's vibrations, or by DFT's own where those were in doubt. It's used in every method. The model with no outer waters uses the form from which that cluster was begun, which needn't be its own lowest. Except under its clusters, a species is described below as it is with no outer waters.", "outer_waters": "The learned potential searched about 250 arrangements of the outer waters on that form, and B3LYP-D4 relaxed the whole of the likeliest cluster in which the solute keeps its protons and ligands. Its vibrations are from one-sided differences of DFT's forces, less the potential's estimate of their anharmonic error. A solute X has the chemical potential of X(H₂O)₁₂, less that of (H₂O)₁₂ at a twelfth of the liquid's concentration. One minimum so stands for the liquid's many arrangements. Bound waters may come off as it relaxes, which leaves more than 12 outer ones, and those further ones are subtracted at water's own chemical potential. The solute's conformation isn't searched again among the waters, so it may keep an inner hydrogen bond that they would really open. A free ligand, or an ion with only water's ligands, usually has the mean of two or three independent searches. Any CCSD(T) value with outer waters is ωB97M-V's, plus what CCSD(T) changes in the reaction without them, in which each proton is for this counted as H₃O⁺ less H₂O. There is none if a species has another form among the waters.", "free_energies": "All methods share the terms for nuclear motion: a rigid rotor with B3LYP-D4's unscaled harmonic vibrations, from differences of its forces, with Grimme's free-rotor entropy for modes under about 100 cm⁻¹. Small imaginary wavenumbers, which waters' nearly free turns often give, count as real. The terms include the spin's multiplicity and the symmetry number, which for a complex and its clusters is that of its donors on the nearest ideal polyhedron, halved if it's chiral and its ligand isn't. A linear complex has the whole molecule's, if that is larger. Other forms, conformers and orbital degeneracy aren't counted. Solutes are at 1 mol/L, and water is the pure liquid.", "energies": "Final energies are single points by PySCF, in the def2-TZVPD basis with density fitting, in SMD's continuum of water at 25 °C, with SMD18's radii for Br and I and at least 2 Å for each metal. Elements past Kr have def2's scalar-relativistic core potentials, and there is no other relativity, no spin–orbit coupling and no counterpoise correction. The second continuum is C-PCM, with 1.2 times the van der Waals radii (1.32 Å for H, and at least 2.4 Å for metals) and no surface tensions. The values in a vacuum are on the same structures. There most ions with two or more negative charges don't bind their last electrons, which only the basis holds in. CCSD(T) is a composite estimate of its basis limit in a vacuum, with ωB97M-V's solvation energy added: Hartree–Fock in quadruple zeta, MP2's correlation extrapolated from triple and quadruple zeta (both by PySCF), and Psi4's DLPNO-CCSD(T) less its local MP2 in triple zeta, with its normal cut-offs, but for a tight one on pairs and looser ones on triples. The bases are jun-cc-pV(n+d)Z for H, B to F and Al to Cl, cc-pwCVnZ for the d block, and aug-cc-pwCVnZ less its highest diffuse shell for the heavier p block, with core potentials from Cu on. The d block's outer cores and the heavier p block's d shells are correlated, and other cores are frozen. On 14 small reactions of ours, the local approximation was 0.014 eV (0.6% of their mean size) from canonical CCSD(T) on average, and at most 0.04 eV (3%), and bound every complex a little too weakly.", "water": "With outer waters, a water molecule's chemical potential is the step from (H₂O)₁₂ to (H₂O)₁₃, by the means of about 16 searches of each. Without them, it's that of one molecule in the continuum, at 55.34 mol/L.", "properties": "Charges, spins and Wiberg's bond orders are of ωB97M-V's orbitals in SMD, in intrinsic atomic orbitals that are built on the free atoms' Hartree–Fock orbitals. The frontier levels are that calculation's too, where the lowest empty one is often a diffuse state, and the dipole is about the centre of mass.", "tests": "Of 464 species that were searched again with twice the starts, 13 came out over 14 kJ/mol lower with outer waters, which is 2.5 powers of ten in a constant, and 13 as much higher. The largest fall was 25 kJ/mol. Of 925 searches of outer waters on ions that had several, 1 ended over 25 kJ/mol above their middle one, or the lower of two. Such a stray is left out, but wouldn't be noticed in a complex with a ligand, which nearly always has only one. In 189 reactions with no outer waters, ωB97M-V/def2-QZVPPD was 2.9 kJ/mol from the main method on average (4.2% of their free energies' mean size). In 189 reactions with no outer waters, ωB97M-V by Psi4 was 0.9 kJ/mol from the main method on average (1.3% of their free energies' mean size).", "runs": "The runs below include those on rival forms, whose warnings needn't apply to the forms that are used."}, "doubts": ["Some of these results are doubtful; see the notes after them."], "results": [{"model": "with 12 outer waters", "equation": "[Pd(NH₃)₃(H₂O)]²⁺ + NH₃ ⇌ [Pd(NH₃)₄]²⁺ + H₂O", "known_error": "Against 553 binding constants that were measured, or follow from measured constants, ωB97M-V's values with 12 outer waters were 2.5 powers of ten off on average (50% of their mean size), with a mean error of +1.8. The other methods' average misses were: PBE0-D3(BJ) 3.3, r²SCAN-D4 2.9, CCSD(T) 2.5 (on 131). Between like-charged cases that differ only in the ion or the ligand, the 2741 changes were off by 67% of their measured mean size, and 92% of the 1754 of a power of ten or more had the right sign. Within one oxidation state, the 2708 changes were off by 67% of their measured mean size, and 92% of the 1736 of a power of ten or more had the right sign. The check of ωB97M-V, whose marks were 2 powers of ten, 50% and 85%, was missed. For the 270 with a ligand that we class, like this one, as binding by one donor, the mean error was +0.3, with a standard deviation of 1.9. For the 78 with this case's charges, the mean error was +2.4, with a standard deviation of 1.8. For the 11 with this ion, the mean error was +0.3, with a standard deviation of 1.9. For the 23 with this ligand, the mean error was +1.3, with a standard deviation of 1.1.", "scatter": "Independent searches of one solute's outer waters scatter by about 6 kJ/mol, which here is a standard deviation of about 1.5 in the value.", "log₁₀ K of binding": {"ωB97M-V": 6.9, "PBE0-D3(BJ)": 6.2, "r²SCAN-D4": 5.4, "CCSD(T)": 7.7}, "agreement": "The 4 methods agree in sign, and span 2.3, or 33% of ωB97M-V's value. They share the structures and the model of the water, whose errors aren't in that spread."}, {"model": "with no outer waters", "equation": "[Pd(NH₃)₃(H₂O)]²⁺ + NH₃ ⇌ [Pd(NH₃)₄]²⁺ + H₂O", "known_error": "Against 553 binding constants that were measured, or follow from measured constants, ωB97M-V's values with no outer waters were 9.3 powers of ten off on average (185% of their mean size), with a mean error of +9.3. The other methods' average misses were: PBE0-D3(BJ) 10.0, r²SCAN-D4 10.1, LC-ωPBE-D3(BJ) 10.4, CCSD(T) 9.1 (on 188). Between like-charged cases that differ only in the ion or the ligand, the 2741 changes were off by 121% of their measured mean size, and 93% of the 1754 of a power of ten or more had the right sign. Within one oxidation state, the 2708 changes were off by 120% of their measured mean size, and 93% of the 1736 of a power of ten or more had the right sign. The check of ωB97M-V, whose marks were 2 powers of ten, 50% and 85%, was missed. For the 270 with a ligand that we class, like this one, as binding by one donor, the mean error was +6.9, with a standard deviation of 5.1. For the 78 with this case's charges, the mean error was +4.3, with a standard deviation of 3.5. For the 11 with this ion, the mean error was +6.0, with a standard deviation of 3.2. For the 23 with this ligand, the mean error was +3.0, with a standard deviation of 1.5.", "log₁₀ K of binding": {"ωB97M-V": 9.3, "PBE0-D3(BJ)": 10.3, "r²SCAN-D4": 9.8, "LC-ωPBE-D3(BJ)": 10.3, "CCSD(T)": 10.1}, "agreement": "The 5 methods agree in sign, and span 1.0, or 11% of ωB97M-V's value. They share the structures and the model of the water, whose errors aren't in that spread.", "in_another_continuum": {"ωB97M-V in C-PCM": 9.5}}], "free_energy's_parts_kJ_per_mol": {"ωB97M-V energy in a vacuum": -81.9, "ωB97M-V SMD solvation": 7.4, "B3LYP-D4 nuclear motion, with spin and symmetry": 21.1, "total with no outer waters": -53.3, "ωB97M-V change to the model with outer waters": 13.8, "total with 12 outer waters": -39.6}, "species": [{"species": "[Pd(NH₃)₃(H₂O)]²⁺", "spin": "singlet", "spins_tried": ["singlet"], "coordination_number": 4, "shape": "square planar", "opposite_each_other": ["H₂O and NH₃", "NH₃ and NH₃"], "bonds_to_the_centre": [{"donor": "NH₃", "B3LYP-D4_lengths_Å": [2.03, 2.057, 2.059], "ωB97M-V_bond_orders": [0.46, 0.39, 0.39]}, {"donor": "H₂O", "B3LYP-D4_lengths_Å": [2.097], "ωB97M-V_bond_orders": [0.25]}], "ωB97M-V_charges_e": {"Pd": 0.92, "NH₃, on average": 0.3, "H₂O": 0.18}, "most_positive_proton": {"on": "O", "ωB97M-V_charge_e": 0.447, "B3LYP-D4_bond_length_Å": 0.974}, "ωB97M-V_levels_eV": {"highest filled": -10.336, "lowest empty": 0.043}, "ωB97M-V_dipole_D": 2.62, "ωB97M-V_SMD_solvation_energy_kJ_per_mol": -883.3, "CCSD_T1_diagnostic": 0.0162, "B3LYP-D4_zero_point_energy_kJ_per_mol": 375.6, "symmetry_number": 2, "searched": {"relaxations by the learned potential": 352, "constitutions ranked by DFT": 7, "forms that DFT began to relax": 4}, "its_clusters_with_outer_waters": [{"hydrogen_bonds_given_to_the_outer_waters": 6, "hydrogen_bonds_taken_from_them": 1, "ωB97M-V_charge_on_them_e": 0.33, "B3LYP-D4_bonds_to_the_centre_Å": {"NH₃": [2.034, 2.059, 2.063], "H₂O": [2.062]}, "ωB97M-V_chemical_potential_less_that_with_no_outer_waters_kJ_per_mol": -1.3}]}, {"species": "NH₃", "spin": "singlet", "most_positive_proton": {"on": "N", "ωB97M-V_charge_e": 0.304, "B3LYP-D4_bond_length_Å": 1.023}, "ωB97M-V_most_negative_donor's_charge_e": -0.91, "ωB97M-V_levels_eV": {"highest filled": -10.225, "lowest empty": 1.528}, "ωB97M-V_dipole_D": 2.06, "ωB97M-V_SMD_solvation_energy_kJ_per_mol": -13.8, "CCSD_T1_diagnostic": 0.0081, "B3LYP-D4_zero_point_energy_kJ_per_mol": 88.7, "symmetry_number": 3, "searched": {"relaxations by the learned potential": 88, "constitutions ranked by DFT": 1, "forms that DFT began to relax": 1}, "its_clusters_with_outer_waters": [{"hydrogen_bonds_given_to_the_outer_waters": 0, "hydrogen_bonds_taken_from_them": 1, "ωB97M-V_charge_on_them_e": -0.11, "ωB97M-V_chemical_potential_less_that_with_no_outer_waters_kJ_per_mol": 13.4}, {"hydrogen_bonds_given_to_the_outer_waters": 0, "hydrogen_bonds_taken_from_them": 1, "ωB97M-V_charge_on_them_e": -0.12, "ωB97M-V_chemical_potential_less_that_with_no_outer_waters_kJ_per_mol": 7.4}, {"hydrogen_bonds_given_to_the_outer_waters": 1, "hydrogen_bonds_taken_from_them": 1, "ωB97M-V_charge_on_them_e": -0.1, "ωB97M-V_chemical_potential_less_that_with_no_outer_waters_kJ_per_mol": 12.0}]}, {"species": "[Pd(NH₃)₄]²⁺", "spin": "singlet", "spins_tried": ["singlet"], "coordination_number": 4, "shape": "square planar", "bonds_to_the_centre": [{"donor": "NH₃", "B3LYP-D4_lengths_Å": [2.064, 2.065, 2.065, 2.066], "ωB97M-V_bond_orders": [0.38, 0.38, 0.38, 0.38]}], "ωB97M-V_charges_e": {"Pd": 0.88, "NH₃, on average": 0.28}, "most_positive_proton": {"on": "N", "ωB97M-V_charge_e": 0.351, "B3LYP-D4_bond_length_Å": 1.025}, "ωB97M-V_levels_eV": {"highest filled": -10.158, "lowest empty": 0.424}, "ωB97M-V_dipole_D": 0.24, "ωB97M-V_SMD_solvation_energy_kJ_per_mol": -858.9, "CCSD_T1_diagnostic": 0.016, "B3LYP-D4_zero_point_energy_kJ_per_mol": 413.0, "B3LYP-D4_symmetric_stretch_of_the_bonds_to_the_centre_cm⁻¹": 477, "symmetry_number": 8, "searched": {"relaxations by the learned potential": 440, "constitutions ranked by DFT": 4, "forms that DFT began to relax": 4}, "B3LYP-D4_harmonic_wavenumbers_cm⁻¹": "45i 52 60 78 144 193 226 240 262 443 464 467 477 682 684 714 737 747 778 788 810 1273 1282 1285 1301 1578 1580 1581 1583 1585 1586 1590 1604 3438 3439 3440 3442 3540 3540 3541 3542 3550 3550 3551 3551", "B3LYP-D4_atoms_Å": "Pd 0.000 0.000 0.000; N -1.073 1.406 1.068; H -0.448 1.994 1.630; H -1.725 0.956 1.719; H -1.627 2.038 0.482; N 1.081 -1.404 -1.058; H 1.360 -2.212 -0.493; H 1.942 -0.990 -1.432; H 0.555 -1.771 -1.857; N -0.707 0.795 -1.770; H -0.437 1.780 -1.861; H -1.731 0.760 -1.806; H -0.363 0.314 -2.606; N 0.682 -0.760 1.795; H 1.421 -1.462 1.693; H -0.081 -1.206 2.314; H 1.059 -0.019 2.395", "its_clusters_with_outer_waters": [{"hydrogen_bonds_given_to_the_outer_waters": 6, "hydrogen_bonds_taken_from_them": 0, "ωB97M-V_charge_on_them_e": 0.25, "B3LYP-D4_bonds_to_the_centre_Å": {"NH₃": [2.059, 2.06, 2.062, 2.064]}, "ωB97M-V_chemical_potential_less_that_with_no_outer_waters_kJ_per_mol": 14.4}], "the_first_cluster's_B3LYP-D4_atoms_Å": "Pd 0.000 0.000 0.000; N -1.356 0.820 1.323; H -1.734 1.709 0.988; H -0.949 1.000 2.244; H -2.144 0.168 1.450; N 1.373 -0.808 -1.306; H 1.482 -1.820 -1.124; H 2.289 -0.368 -1.183; H 1.119 -0.698 -2.290; N -1.056 0.756 -1.598; H -0.470 1.472 -2.048; H -1.946 1.191 -1.344; H -1.253 0.006 -2.276; N 1.074 -0.739 1.597; H 1.854 -1.343 1.330; H 0.458 -1.281 2.219; H 1.455 0.065 2.120; O -1.525 -1.735 -3.127; H -0.790 -2.391 -3.258; H -2.102 -1.833 -3.899; O -0.140 -4.405 1.372; H -0.459 -3.678 1.962; H 0.344 -5.007 1.956; O 1.459 4.873 -3.742; H 1.079 4.745 -4.626; H 0.991 5.646 -3.387; O 1.760 1.948 2.636; H 2.659 2.254 2.826; H 1.473 2.472 1.849; O -3.194 -1.465 1.448; H -3.026 -1.938 0.591; H -4.106 -1.673 1.698; O -1.067 -2.331 2.927; H -1.901 -2.030 2.488; H -1.315 -2.571 3.832; O 0.423 -3.615 -3.280; H 0.799 -3.682 -2.365; H 1.175 -3.385 -3.846; O -2.497 -2.803 -0.791; H -3.058 -3.551 -1.040; H -2.219 -2.388 -1.644; O 1.431 -3.662 -0.753; H 2.298 -4.110 -0.626; H 0.870 -3.920 0.019; O 1.169 2.654 -2.136; H 1.969 2.121 -2.261; H 1.284 3.440 -2.723; O 3.896 -4.903 -0.403; H 4.630 -4.374 -0.753; H 3.957 -5.745 -0.880; O 0.807 3.424 0.499; H 0.966 3.135 -0.433; H 1.146 4.331 0.538"}], "notes_on_the_results": {"doubts": ["[Pd(NH₃)₄]²⁺: In a cluster with outer waters: It has an imaginary wavenumber of 118i cm⁻¹, which was counted as real, so it may not be a minimum."]}, "run_times": ["a search by a learned potential (OrbMol-v2, with a cheap continuum), with single points by B3LYP-D4 in C-PCM water in PySCF, 3 runs (3 to 19 atoms): 18 to 96 s each on 8 vCPUs (AMD EPYC, Intel Xeon).", "relaxation of the likeliest forms by B3LYP-D4 in C-PCM water, in PySCF, 3 runs (3 to 16 atoms): 17 to 185 s each on 4 vCPUs (AMD EPYC).", "a search by a learned potential (OrbMol-v2, with a cheap continuum), with single points and forces by B3LYP-D4 in C-PCM water in PySCF (19 atoms): 122 s on 8 vCPUs (Intel Xeon).", "vibrations by B3LYP-D4 in C-PCM water, in PySCF, 2 runs (3 to 4 atoms): 5 to 7 s each on 4 vCPUs (AMD EPYC).", "def2-TZVPD single points in PySCF, in four functionals in SMD water, and in ωB97M-V also in C-PCM and a vacuum, 6 runs (3 to 17 atoms): 11 to 308 s each on 4 vCPUs (AMD EPYC).", "vibrations by B3LYP-D4 in C-PCM water, in PySCF, 2 runs (16 to 17 atoms): 135 to 151 s each on 16 vCPUs (AMD EPYC, Intel Xeon).", "a search of outer waters by a learned potential (OrbMol-v2, with a cheap continuum), 5 runs (40 to 53 atoms): 514 to 977 s each on 32 vCPUs (AMD EPYC).", "relaxation with outer waters by B3LYP-D4 in C-PCM water, in PySCF, 5 runs (40 to 53 atoms): 252 to 1,303 s each on 16 vCPUs (AMD EPYC, Intel Xeon).", "vibrations with outer waters by B3LYP-D4 in C-PCM water, in PySCF, 7 runs (40 to 53 atoms): 763 to 1,671 s each on 32 vCPUs (AMD EPYC).", "def2-TZVPD single points in PySCF, in three functionals in SMD water, 2 runs (52 to 53 atoms): 796 to 921 s each on 16 vCPUs (AMD EPYC).", "def2-TZVPD single points in PySCF, in three functionals in SMD water, 3 runs (40 atoms): 663 to 699 s each on 8 vCPUs (AMD EPYC).", "a search by a learned potential (OrbMol-v2, with a cheap continuum), with single points by B3LYP-D4 in C-PCM water in PySCF (20 atoms): 100 s on 16 vCPUs (AMD EPYC).", "relaxation of the likeliest forms by B3LYP-D4 in C-PCM water, in PySCF (17 atoms): 115 s on 8 vCPUs (Intel Xeon).", "a search by a learned potential (OrbMol-v2, with a cheap continuum), with single points and forces by B3LYP-D4 in C-PCM water in PySCF (20 atoms): 124 s on 16 vCPUs (AMD EPYC)."]}